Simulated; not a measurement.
{"formula": "V12CrGe3", "space_group": "Pmmm", "property": "plasma frequency and Fermi velocity", "method": {"name": "r²SCAN", "program": "The DFT code and BoltzTraP2 26.3.1", "known_error": "In our tests on 28 metals, its plasma frequencies missed the measured ones by 13% in the median and were mostly too high, most of all in the magnets Fe and FeSn, at 1.7 and 2.6 times the measured."}, "notes": ["BoltzTraP2 interpolated the bands from 2940 irreducible k-points. The sums over the Fermi surface are at 300 K, without spin–orbit coupling. The plasma frequency is Drude's, unscreened. All electrons are taken to have one mean free path λ, which isn't calculated. Correlations that make electrons heavier are left out.", "These are the figures of the magnetic order that is given, and can change much with that order.", "The remaining notes are on the crystal's structure and ground state.", "r²SCAN puts the magnetic metals Cr, Fe and Co too low in energy beside many of their compounds, so one that has been made can seem unstable, most of all where that element is among its competing phases.", "r²SCAN can give a metal moments that are too large, or that the real one lacks, and can choose the wrong order."], "values": {"plasma_frequency_eV": 2.35, "rms_fermi_velocity_1e5_m_per_s": 1.8, "resistivity_times_mean_free_path_1e-16_ohm_m2": 17.5, "lowest_plasma_frequency_eV": 2.29, "highest_plasma_frequency_eV": 2.44, "resistivity_times_mean_free_path_along_best_axis_1e-16_ohm_m2": 17.1, "resistivity_times_mean_free_path_along_worst_axis_1e-16_ohm_m2": 18.2, "spin_polarisation_of_current_percent": -26}, "structure": {"cell": {"a": 4.715, "b": 4.738, "c": 9.443}, "sites": [["V", "2i", 0.2563, 0, 0], ["V", "2j", 0.2505, 0, 0.5], ["V", "2r", 0, 0.5, 0.1193], ["V", "2r", 0, 0.5, 0.372], ["V", "4v", 0.5, 0.2572, 0.246], ["Cr", "1f", 0.5, 0.5, 0], ["Ge", "1h", 0.5, 0.5, 0.5], ["Ge", "2q", 0, 0, 0.2504]], "relaxed_in": "r²SCAN", "starting_structure": "a calculated one from the Alexandria database"}, "ground_state": {"method": "r²SCAN", "program": "dft", "energy_above_hull_meV_per_atom": 5, "magnetic_order": "ferrimagnetic"}, "notes_on_the_results": {"notes": ["The plasma frequency is 2.44 eV along a, 2.32 along b and 2.29 along c, with a root mean square of 2.35.", "The resistivity times λ is 17.1 × 10⁻¹⁶ Ω m² along c, 17.2 along a and 18.2 along b, with a harmonic mean of 17.5.", "The mean plasma frequency is 1.43 eV for the majority spin and 1.87 eV for the minority spin, which add in squares. In these sums the two spins have 0.36 and 0.50 states per eV and atom, with root-mean-square velocities of 1.71 and 1.87 × 10⁵ m/s. With one relaxation time, the current's spin polarisation is 26%, in favour of the minority spin."]}, "run_times": {"this_property": ["r²SCAN single point with band energies, 17 runs (16 atoms, 448 k-points, spin-polarised): from 43 s (bands at 180 k-points) to 90 s (bands at 320 k-points) on 16 vCPUs (AMD EPYC), summing to 20 min.", "BoltzTraP2, band interpolation and Boltzmann transport, 5 runs (16 atoms): from 6 s (30 bands, 80 irreducible k-points) to 67 s (30 bands, 2,940 irreducible k-points) on 4 vCPUs (AMD EPYC), summing to 1.7 min.", "Together these used 5.4 vCPU-hours."]}}